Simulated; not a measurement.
{"title": "Cl(g) + H* → HCl(g), at a surface C atom on H-covered diamond(111)", "sort": "abstraction by a radical", "process": "epitaxy on diamond from the vapour, or its doping, pretreatment or contamination", "equation": "Cl(g) + H* → HCl(g)", "surface": "H-covered diamond(111): unreconstructed. Each dangling bond bears H. The site is a surface C atom. In the equation, * marks a group on the surface.", "molecules": ["atomic chlorine"], "series": [{"series": "abstraction by a radical, as the crystal changes (reaction: Cl(g) + H* → HCl(g); face: (111); cover of the other sites: H)", "what_changes": "the crystal", "here": "diamond, at a surface C atom"}, {"series": "abstraction by a radical, as the reaction changes (crystal: diamond; face: (111); cover of the other sites: H; at a surface C atom)", "what_changes": "the reaction", "here": "Cl(g) + H* → HCl(g)"}, {"series": "abstraction by a radical, as the face changes (reaction: Cl(g) + H* → HCl(g); crystal: diamond; cover of the other sites: H; at a surface C atom)", "what_changes": "the face", "here": "(111)"}], "method": {"slab": "The slab has 6 atomic layers, and was built at the bulk's r²SCAN+rVV10 lattice constants. Its lowest two layers are held, as is the underside's ending of H. The top's reconstruction and cover were chosen, and weren't tested against others. For this record DFT relaxed all but the 48 held atoms of the slab's 128 (C₉₆H₃₂), in a periodic cell of 10.06 by 10.06 Å at 120° (0.88 nm²) that is 22.5 Å high.", "dft": "Plane-wave PAW DFT in our DFT code, with a cutoff of 510 eV (around which the plane waves fade out), a 2×2 mesh of k-points shifted from Γ by 0.5 and 0.5 of a step, Gaussian smearing of 0.02 eV and a dipole correction. Each gas is one molecule in a box, at the same cutoff. Structures were converged on r²SCAN+rVV10's own forces, to 0.03 eV/Å unless a doubt says otherwise, by our optimiser, in which a learned potential only chooses the next point. Each energy is then a single point with a search for lower electronic states, magnetic ones included. The values in HSE06-D3(BJ), rev-vdW-DF2 and RPBE are such single points on r²SCAN+rVV10's structures, and not those methods' own minima or saddles. RPBE has no dispersion term, so can put a state that dispersion binds, as it does a large adsorbed molecule, far too high.", "search": "Paths were searched with the potential PET-MAD (PET-MAD-S 1.6, learned from r²SCAN without spin), with D3(BJ) added. From 1 choice of reacting atoms it relaxed 80 poses with the bonds half made, tried to climb from 5 of them to saddles, and drove the bonds from 10 other starts, and found 10 paths, repeats included. One of the lowest paths was then tried in DFT. A lower path, or another reaction altogether, may exist. Any barrier between the gas and the path's start wasn't searched for in DFT.", "clusters": "A value “on a cluster” is the slab's in HSE06-D3(BJ), plus the named method's less HSE06-D3(BJ)'s on C4H10Cl, which is cut from each structure around the reacting atoms, with H on its 9 cut bonds. A gas is its own cluster. Those runs are our DFT code's, all-electron and scalar-relativistic, with the functionals in x2c-TZVPPall with added diffuse functions, and with no counterpoise correction. CCSD(T) is on restricted Hartree–Fock orbitals, with a frozen core and frozen natural orbitals, in x2c-TZVPPall, and MP2 adds the step to x2c-QZVPPall with diffuse functions, without extrapolating. Whatever the cluster leaves out, such as most of a molecule's binding by dispersion, stays the hybrid's. As a test of the cut, the change from r²SCAN+rVV10 to HSE06-D3(BJ) in the reaction energy differs by 0.00 eV between cluster and slab, or 1% of that value.", "zero_point_terms": "They are harmonic, from the vibrations of 6 atoms at and around the reacting bonds, with all the others held. Each is for r²SCAN+rVV10's own states, and needn't suit a method whose value is between others.", "warnings": "The optimiser's points go through the program's interface for dynamics, which can warn of a trajectory's energy whenever the search jumps to an unrelated structure. A real change of electronic state at a given structure shows against its single point, and is then listed as a doubt."}, "known_errors": ["This sort of step missed our check against measurements. Against 3 measured activation energies for an H atom to take hydrogen from silicon or diamond, with zero-point terms added and the lowest of our mechanisms for each, r²SCAN+rVV10 was off by 0.15 eV on average (131% of their mean size), and too low in each. Most of that error is diamond's, as silicon has almost no barrier.", "In 94 random steps of this kind, a second search with two to four times the tries found a path more than 0.1 eV lower, or one with no barrier, in 6, where barriers averaged 1.0 eV. Six slower ones hadn't ended, and neither search can find a mechanism that wasn't among its routes.", "On our structures, mostly of non-metals, VASP's single points repeated 133 of r²SCAN+rVV10's barriers to 0.008 eV on average (1% of their mean size), and 159 reaction energies to 0.012 eV (1%). A finer k-mesh moved such values by under 0.01 eV on average (under 1%), and by 0.17 eV at most.", "Energies are electronic ones, extrapolated to no smearing, with no zero-point, thermal or entropy terms and no spin–orbit coupling. They hold for this slab and coverage, and the slab's size wasn't varied for this case."], "reacting_bonds": {"site_and_mechanism": "the radical bonds to the H atom", "bonds_to_form": ["Cl129–H127"], "bonds_to_break": ["C6–H127"]}, "outcome": "No saddle was found. The atoms were dragged into the product's bonding, and fell out of it when they were let go. So as far as it was followed, the step needs only the rise to the products apart. The rest of the way to the gas wasn't calculated.", "values": [{"quantity": "rise with no saddle", "definition": "The energy of the products apart less that of the path's start. r²SCAN+rVV10 found no saddle on the way. The other methods didn't test for one.", "eV": {"r²SCAN+rVV10": 1.02, "CCSD(T) on a cluster": null, "HSE06-D3(BJ)": 0.68, "rev-vdW-DF2": 1.15, "RPBE": 0.8, "ωB97M-V on a cluster": null}, "agreement": "The slab's 3 methods with dispersion span 0.47 eV, or 46% of r²SCAN+rVV10's value.", "zero_point_term_to_add_eV": {"r²SCAN+rVV10": -0.16}}, {"quantity": "adsorption energy", "definition": "The energy of the path's start less that of the reactants apart. It's negative where the gas binds, before it reacts. Only places near the reacting sites were searched.", "eV": {"r²SCAN+rVV10": -1.23, "CCSD(T) on a cluster": null, "HSE06-D3(BJ)": -0.78, "rev-vdW-DF2": -1.31, "RPBE": -1.07, "ωB97M-V on a cluster": null}, "agreement": "The slab's 3 methods with dispersion agree on the sign, and span 0.53 eV, or 43% of r²SCAN+rVV10's value. RPBE, without dispersion, has the same sign as r²SCAN+rVV10.", "zero_point_term_to_add_eV": {"r²SCAN+rVV10": 0.01}}, {"quantity": "reaction energy", "definition": "The energy of the products apart less that of the reactants apart. It's negative where the step releases energy. The surface after was relaxed from this path's end, and may not be in its lowest form.", "eV": {"r²SCAN+rVV10": -0.21, "CCSD(T) on a cluster": 0.08, "HSE06-D3(BJ)": -0.1, "rev-vdW-DF2": -0.15, "RPBE": -0.27, "ωB97M-V on a cluster": 0.01}, "agreement": "The slab's 3 methods with dispersion agree on the sign, and span 0.11 eV, or 52% of r²SCAN+rVV10's value. RPBE, without dispersion, has the same sign as r²SCAN+rVV10. CCSD(T) on a cluster has the opposite sign to r²SCAN+rVV10.", "zero_point_term_to_add_eV": {"r²SCAN+rVV10": -0.16}}], "notes": ["CCSD(T) on a cluster gave no energy for the path's start. A closed shell or a doublet on the cluster can't stand for the slab's spin.", "HSE06-D3(BJ)'s values, and those on a cluster that build on them, are less sure, since the program warned of the path's start (gap may close, unstable filling).", "ωB97M-V on a cluster gave no energy for the path's start. A closed shell or a doublet on the cluster can't stand for the slab's spin."], "states": {"about": "All of these are r²SCAN+rVV10's, unless a key names another method. An atom's number is its place in the cell, and a bonded neighbour is any atom within about 1.3 times the sum of the covalent radii, which at a saddle can be a mere contact. Energies count from the surface before the step, with any arriving gas far away. Stiff vibrations are the harmonic ones above 1300 cm⁻¹, of the atoms around the reacting bonds alone. Atoms' moments are Hirshfeld's. A slab's gap and edges are those of the whole thin slab at its k-points, surface states and underside included, so they aren't the material's own. Those points omit Γ, so they can overstate even the slab's gap, and serve only to compare states. Where a molecule has no bound empty level, its LUMO is a state of its box. The dipole is the whole cell's, and is positive where its positive end is on top.", "in_order": [{"state": "the surface before the step", "is": "a minimum", "lengths_Å": {"C6–H127": 1.1}, "stiff_vibrations_per_cm": [1315, 1317, 2924], "bonded_neighbours_Å": {"C6": "H127 1.10, C18 1.53, C23 1.53, C22 1.53", "H127": "C6 1.10"}, "bader_charges_e": {"C6": 0.02, "H127": -0.04}, "gap_eV": {"r²SCAN+rVV10": 3.37, "HSE06-D3(BJ)": 3.78}, "band_edges_from_the_vacuum_eV": {"r²SCAN+rVV10": {"highest_filled": -3.98, "lowest_empty": -0.61}, "HSE06-D3(BJ)": {"highest_filled": -4.41, "lowest_empty": -0.63}}, "dipole_e_Å": -0.06}, {"state": "the arriving gas", "is": "an atom of Cl", "bonded_neighbours_Å": {"Cl129": "none"}, "bader_charges_e": {"Cl129": 0.0}, "moments_muB": {"molecule": 1.0, "Cl129": 1.0}}, {"state": "the path's start", "is": "a minimum", "energy_eV": -1.23, "lengths_Å": {"Cl129–H127": 2.4, "C6–H127": 1.1}, "stiff_vibrations_per_cm": [1312, 1337, 2928], "bonded_neighbours_Å": {"C6": "H127 1.10, C22 1.53, C18 1.53, C23 1.53", "H127": "C6 1.10", "Cl129": "none"}, "bader_charges_e": {"C6": 0.0, "H127": 0.07, "Cl129": -0.6}, "moments_muB": {"cell": 0.69, "Cl129": 0.3}, "gap_eV": {"r²SCAN+rVV10": 0.01, "HSE06-D3(BJ)": 0.01}, "dipole_e_Å": -1.27}, {"state": "the path's end", "is": "no minimum, but the point to which the atoms were dragged", "energy_eV": -0.43, "lengths_Å": {"Cl129–H127": 1.29, "C6–H127": 2.95}}, {"state": "the surface after the step", "is": "a minimum", "bonded_neighbours_Å": {"C6": "C23 1.50, C22 1.50, C18 1.50"}, "bader_charges_e": {"C6": -0.1}, "moments_muB": {"cell": 1.0, "C6": 0.59}, "gap_eV": {"r²SCAN+rVV10": 2.29, "HSE06-D3(BJ)": 3.02}, "band_edges_from_the_vacuum_eV": {"r²SCAN+rVV10": {"highest_filled": -4.1, "lowest_empty": -1.81}, "HSE06-D3(BJ)": {"highest_filled": -4.49, "lowest_empty": -1.48}}, "dipole_e_Å": -0.12}, {"state": "the leaving gas", "is": "a molecule of HCl", "lengths_Å": {"Cl129–H127": 1.28}, "stiff_vibrations_per_cm": [2970], "bonded_neighbours_Å": {"H127": "Cl129 1.28", "Cl129": "H127 1.28"}, "bader_charges_e": {"H127": 0.29, "Cl129": -0.29}, "homo_lumo_gap_eV": {"r²SCAN+rVV10": 7.77, "HSE06-D3(BJ)": 8.29}}]}, "structures": {"about": "Positions in Å of the reacting groups and the atoms that hold them, with the vacuum along +z. The slab is periodic in its plane, so two bonded atoms may be printed a cell apart. The minima and saddles are r²SCAN+rVV10's.", "the path's start": "C6 2.51 2.91 11.68; C18 2.51 1.46 11.19; C22 1.26 3.63 11.19; C23 3.77 3.63 11.19; H127 2.50 2.93 12.78; Cl129 2.17 4.16 14.82", "the surface after the step": "C6 2.52 2.90 11.58; C18 2.52 1.46 11.21; C22 1.26 3.63 11.21; C23 3.77 3.63 11.21"}, "run_times": ["relaxations with the learned potential PET-MAD and D3(BJ) (128 atoms): 24 s on 8 vCPUs (AMD EPYC).", "search for the step's paths with the learned potential PET-MAD and D3(BJ) (129 atoms): 487 s on 16 vCPUs (AMD EPYC).", "r²SCAN+rVV10 relaxation in our DFT code, with the learned potential PET-MAD choosing the steps, 4 runs (127 to 129 atoms): 32 to 373 s each on 16 vCPUs (AMD EPYC, Intel Xeon).", "r²SCAN+rVV10 single point in our DFT code, with a search for lower electronic states, 6 runs (127 to 129 atoms): 52 to 213 s each on 16 vCPUs (AMD EPYC, AMD EPYC 9755).", "r²SCAN+rVV10 relaxation of a molecule in our DFT code, with the learned potential PET-MAD choosing the steps, 2 runs (1 to 2 atoms): 21 to 79 s each on 8 vCPUs (AMD EPYC, Intel Xeon).", "r²SCAN+rVV10 single point of a molecule in our DFT code, with a search for lower electronic states, 2 runs (1 to 2 atoms): 21 to 112 s each on 8 vCPUs (AMD EPYC, AMD EPYC 9755).", "r²SCAN+rVV10 search for saddles and their ends in our DFT code, with the learned potential PET-MAD choosing the steps (129 atoms): 1,008 s on 16 vCPUs (AMD EPYC).", "rev-vdW-DF2 single point of a molecule in our DFT code, with a search for lower electronic states, 2 runs (1 to 2 atoms): 15 to 89 s each on 8 vCPUs (AMD EPYC, AMD EPYC 9755).", "RPBE single point of a molecule in our DFT code, with a search for lower electronic states, 2 runs (1 to 2 atoms): 7 to 29 s each on 8 vCPUs (AMD EPYC, AMD EPYC 9755).", "HSE06-D3(BJ) single point of a molecule in our DFT code, with a search for lower electronic states, 2 runs (1 to 2 atoms): 14 to 28 s each on 8 vCPUs (AMD EPYC, AMD EPYC 9755).", "rev-vdW-DF2 single point in our DFT code, with a search for lower electronic states (128 atoms): 34 s on 16 vCPUs (AMD EPYC).", "RPBE single point in our DFT code, with a search for lower electronic states (128 atoms): 23 s on 16 vCPUs (AMD EPYC).", "HSE06-D3(BJ) single point in our DFT code, with a search for lower electronic states (128 atoms): 16 s on one H200.", "rev-vdW-DF2 single points on 2 structures in our DFT code, with a search for lower electronic states (129 atoms): 179 s on 16 vCPUs (AMD EPYC).", "RPBE single points on 2 structures in our DFT code, with a search for lower electronic states (129 atoms): 114 s on 16 vCPUs (AMD EPYC).", "HSE06-D3(BJ) single points on 2 structures in our DFT code, with a search for lower electronic states (129 atoms): 34 s on one H100.", "r²SCAN+rVV10 force constants by finite differences in our DFT code, 3 runs (127 to 129 atoms): 142 to 664 s each on 16 vCPUs (AMD EPYC, Intel Xeon).", "r²SCAN+rVV10 force constants by finite differences in our DFT code, 2 runs (1 to 2 atoms): 38 to 75 s each on 8 vCPUs (AMD EPYC, AMD EPYC 9755).", "single points of a molecule or a capped cluster in HSE06-D3(BJ), ωB97M-V, r²SCAN+rVV10, in a triple-zeta basis, in our DFT code, 4 runs (1 to 14 atoms): 3 to 12 s each on 8 vCPUs (AMD EPYC, AMD EPYC 9755, Intel Xeon).", "CCSD(T) of a molecule or a capped cluster in a triple-zeta basis, with MP2 in a quadruple-zeta one, in our DFT code, 4 runs (1 to 14 atoms): 5 to 148 s each on 8 vCPUs (AMD EPYC, Intel Xeon)."]}